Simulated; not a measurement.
{"formula": "K2Sc2SnSe6", "space_group": "C2/m", "property": "relaxed structure and formation energy", "method": {"name": "r²SCAN+rVV10", "program": "dft"}, "notes": ["A learned potential took the relaxation's first steps, and DFT finished it. No distortion of lower symmetry was looked for, except any that an order of spins or orbitals brings, so the crystal may be unstable against one.", "The values with spin–orbit coupling rest on a further run, with no atom moved. All the others leave it out.", "The hull is built from a list of measured and predicted phases of these elements, in the same method. Most of those were relaxed by a learned potential and then loosely by DFT, which in a few left the potential's cell as it was.", "In our tests the cohesive energies of 22 transition metals missed by 0.4 eV per atom on average, and a compound carries its elements' errors in proportion.", "A label such as Se1 counts that element's sites, in the structure's order.", "Our list of phases has no other structure of this formula, so none was compared.", "With spin–orbit coupling a gap in r²SCAN+rVV10 is usually too narrow, so it needn't be nearer the real one than the gap without."], "caution": "Some of these results are doubtful; see the notes after them.", "values": {"formation_energy_eV_per_atom": -1.479, "energy_above_hull_meV_per_atom": 18, "cohesive_energy_eV_per_atom": 4.2, "band_gap_eV": 0.95, "gap_is_direct": false, "least_direct_gap_eV": 1.33, "density_g_per_cm3": 4.1, "volume_Å3_per_atom": 27.98, "magnetic_order": "none", "formation_energy_with_spin_orbit_eV_per_atom": -1.476, "band_gap_with_spin_orbit_eV": 0.82, "least_direct_gap_with_spin_orbit_eV": 1.2, "dimensions_of_bonding": 3, "is_polar": false, "nearest_neighbours_Å": {"Sn–Se": 2.7, "Sc–Se": 2.71, "K–Se": 3.26}, "neighbours": {"K": "6 Se (2 at 3.26 and 4 at 3.27 Å)", "Sc": "6 Se (2 at 2.71, 2 at 2.73 and 2 at 2.74 Å) [ScSe₆ octahedron]", "Sn": "6 Se (2 at 2.70 and 4 at 2.72 Å) [SnSe₆ octahedron]", "Se1": "1 Sn at 2.70 Å, 2 Sc at 2.74 Å and 2 K at 3.27 Å", "Se2": "2 Sc at 2.71 and 2.73 Å, 1 Sn at 2.72 Å and 2 K at 3.26 and 3.27 Å"}, "shortest_distances_of_other_pairs_Å": {"Sc–Sc": 3.89, "K–K": 3.9, "Sc–Sn": 3.9}, "lowest_mixture_of_other_formulas": [{"formula": "KScSe2", "space_group": "R-3m", "share_of_atoms": 0.727, "formation_energy_eV_per_atom": -1.891, "structure_is_by_analogy": true}, {"formula": "SnSe2", "space_group": "P-3m1", "share_of_atoms": 0.273, "formation_energy_eV_per_atom": -0.443, "structure_is_from": "the Materials Project"}], "energy_above_that_mixture_meV_per_atom": 18}, "structure": {"cell": {"a": 6.756, "b": 11.768, "c": 8.071, "beta": 106.41}, "sites": [["K", "4g", 0, 0.1671, 0], ["Sc", "4h", 0, 0.3315, 0.5], ["Sn", "2c", 0, 0, 0.5], ["Se", "4i", 0.2656, 0, 0.3058], ["Se", "8j", 0.2339, 0.1652, 0.6966]], "relaxed_in": "r²SCAN+rVV10", "before_relaxation": {"source": "a calculated one from the Alexandria database", "space_group": "C2/m", "cell": {"a": 6.82, "b": 11.905, "c": 8.22, "beta": 106.09}, "sites": [["K", "4g", 0, 0.166, 0], ["Sc", "4h", 0, 0.331, 0.5], ["Sn", "2c", 0, 0, 0.5], ["Se", "4i", 0.2679, 0, 0.3086], ["Se", "8j", 0.2335, 0.1664, 0.6943]]}}, "notes_on_the_results": {"notes": ["Through its 6 Se, Sc shares edges with 3 Sc and 3 Sn. Through its 6 Se, Sn shares edges with 6 Sc. That count leaves out K.", "The formation energy is relative to bcc K, hcp Sc (ferromagnetic in r²SCAN+rVV10, unlike the real metal; the moments lower that metal by about 40 meV per Sc atom), grey Sn and trigonal Se.", "No moments survive from a start with parallel spins.", "The band gap is indirect, from Γ to a point near k = (0.33, 1, −0.2). The least direct gap lies at Γ. Here k is in the reciprocal axes of the conventional cell.", "At its size, the gap in r²SCAN+rVV10 is typically 20 to 40% too narrow, by our tests, and can be under half the real one."], "on_the_method": {"known_error": "On compounds with a large volume per atom in our tests, it missed measured formation enthalpies by 0.06 eV per atom and volumes by 1.7% on average. Its competing phases and elements may have used any of our builds. Put on one zero, their energies agreed within 0.13 meV per atom in nine of ten, but about one magnetic run in fifty ended in another state."}}, "run_times": {"relaxation_and_ground_state": ["The learned potential PET-MAD, first guess at the structure, which DFT may not use (11 atoms): 12 s on 4 vCPUs (AMD EPYC).", "r²SCAN+rVV10 single point, 2 runs (11 atoms): 18 s (30 k-points, spin-polarised) and 21 s (45 k-points) on 4 vCPUs (Intel Xeon).", "r²SCAN+rVV10 single point (11 atoms, 180 k-points): 23 s on 16 vCPUs (Intel Xeon).", "r²SCAN+rVV10 relaxation (11 atoms, 30 k-points, 5 steps): 14 s on 16 vCPUs (Intel Xeon).", "r²SCAN+rVV10 single point with band energies, 2 runs (11 atoms, 80 k-points): 12 s (bands at 115 k-points) and 13 s (bands at 43 k-points) on 16 vCPUs (Intel Xeon).", "r²SCAN+rVV10+SOC single point with band energies, 2 runs (11 atoms, 45 k-points): 11 s (bands at 13 k-points) and 22 s (with a search for the band edges over many further k-points) on 16 vCPUs (AMD EPYC).", "Together these used 29 vCPU-minutes."]}}